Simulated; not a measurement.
{"material": "amorphous Si₈₇B₁₃ oxynitride with 31% N", "nominal_atomic_percent": {"B": 4.86, "N": 19.41, "O": 43.21, "Si": 32.52}, "how_its_cells_were_made": "The learned potential PET-MAD-S 1.6 cooled 6 melts of about 99 atoms (starting temperature 4100 to 4400 K) at 110 to 120 K/ps, with its pressure corrected to DFT's, to 45% of their starting temperature, and then to 300 K in a few ps. VASP, in r²SCAN+rVV10 without spin, then relaxed each glass's atoms and volume at 0 K. Springs kept the hot anions from pairing. So fast a quench leaves more disorder than a real glass has, and the composition may really crystallise or unmix.", "caution": "Some of these results are doubtful; see the notes after them.", "cell": "Number 2 of 6. One cell's values scatter about the glass's.", "atoms_in_the_cell": {"B": 5, "N": 19, "O": 43, "Si": 32}, "structure": {"method": "A learned potential's quench, last relaxed in r²SCAN+rVV10 by our DFT code.", "cubic_cell_side_angstrom": 11.406, "positions_angstrom": {"B": [[6.22, 9.13, 7.68], [5.47, 2.37, 2.16], [6.48, 7.05, 8.67], [5.75, 4.31, 5.9], [8.1, 9.58, 6.04]], "N": [[3.52, 7.28, 1.71], [6.34, 1.21, 10.25], [10.32, 7.49, 7.26], [0.56, 3.93, 11.13], [6.15, 8.48, 1.56], [8.91, 10.08, 2.35], [7.83, 9.03, 4.76], [5.23, 3.6, 1.92], [6.35, 3.21, 6.05], [0.78, 0.25, 4.67], [10.57, 8.67, 4.47], [6.71, 9.75, 6.63], [4.06, 8.12, 10.88], [0.7, 9.59, 6.76], [10.35, 10.71, 11.36], [10.25, 6.93, 9.69], [7.64, 10.25, 11.32], [8.31, 7.68, 2.48], [5.66, 8.31, 8.59]], "O": [[5.18, 5.48, 5.83], [3.34, 6.2, 4.13], [6.23, 3.96, 10.85], [0.62, 9.88, 9.38], [0.33, 5.06, 8.42], [2.13, 3.35, 8.91], [4.25, 5.34, 11.4], [8.48, 1.03, 1.08], [4.71, 3.73, 8.59], [3.78, 1.35, 9.16], [6.01, 6.36, 3.52], [5.22, 0.82, 6.88], [7.77, 7.19, 8.27], [1.82, 5.21, 1.99], [1.99, 9.21, 4.61], [7.35, 3.4, 8.75], [10.92, 6.16, 0.89], [0.31, 8.46, 0.08], [5.99, 5.86, 9.01], [5.74, 1.12, 2.49], [3.97, 0.85, 0.28], [10.87, 0.77, 2.27], [6.9, 0.88, 4.89], [2.91, 11.1, 6.34], [3.88, 10.05, 1.57], [5.08, 8.03, 5.21], [7.62, 1.2, 7.51], [9.1, 8.28, 0.11], [1.34, 7.46, 8.42], [6.65, 5.83, 1.13], [5.45, 10.32, 4.05], [2.15, 0.62, 2.26], [1.12, 7.33, 3.12], [1.83, 10.71, 0.03], [4.22, 1.2, 4.56], [3.06, 9.24, 8.44], [8.7, 1.14, 9.9], [4.8, 10.47, 9.92], [0.62, 9.92, 2.5], [9.3, 9.79, 6.59], [3.18, 2.36, 6.8], [1.87, 6.26, 11.04], [9.08, 9.32, 9.11]], "Si": [[1.57, 10.53, 5.55], [9.1, 9.76, 10.65], [2.93, 11.28, 1.07], [6.57, 1.59, 6.33], [2.46, 6.51, 2.78], [7.71, 0.57, 11.13], [9.7, 11.38, 1.5], [3.48, 2.7, 8.36], [4.48, 8.62, 1.14], [9.25, 7.78, 8.58], [0.9, 5.28, 0.63], [3.36, 6.68, 0.09], [1.45, 9.09, 8.23], [7.82, 9.1, 1.36], [0.47, 10.0, 10.99], [0.73, 8.79, 3.66], [6.15, 9.22, 5.0], [3.78, 1.01, 6.13], [4.28, 9.02, 9.49], [5.58, 0.52, 4.0], [4.84, 6.53, 4.61], [9.06, 8.81, 3.55], [5.56, 4.69, 0.71], [7.5, 1.79, 9.02], [6.08, 4.25, 9.29], [4.73, 0.65, 10.26], [0.97, 4.15, 9.6], [0.77, 0.12, 3.04], [6.8, 6.99, 2.24], [11.36, 6.65, 8.4], [10.64, 8.86, 6.22], [10.53, 7.37, 11.32]]}}, "density": {"method": "The volume that VASP's r²SCAN+rVV10 gave after the learned potential's quench.", "known_error": "It was 4% from the measured density (root mean square) in 45 oxide glasses and dense films.", "caution": "Some of these results are doubtful; see the notes after them.", "g_per_cm3": 2.13, "notes_on_the_results": {"caution": ["In this cell, 11% of the volume lies over 2.2 Å from any atom, where another cell of this glass has 1%. Such holes can put the density, the conductivity and the dielectric constants far under a dense film's."]}}, "thermal_conductivity": {"method": "Calculated by the harmonic theory of Allen and Feldman, in r²SCAN+rVV10 without spin, by our plane-wave PAW DFT code. That relaxed the cell's atoms again at its volume, to 0.003 eV/Å, and found its force constants by perturbation theory, at 500 eV and Γ. They were interpolated to 4×4×4 wavevectors, with the long-ranged forces of the Born charges. A mode's diffusivity sums its couplings to the others by the heat flux, and we gave that sum's delta function a Gaussian's standard deviation of 1.7 meV, which is four spacings of the lower half of the modes. The modes have Bose–Einstein statistics, and the structure is frozen at every temperature. Anharmonicity, the long free paths of sound waves, any electrons' heat and a film's interfaces are left out.", "known_error": "It usually reads low, and it failed its check on films. For about 55 bulk oxide glasses at room temperature, it gave a median 0.8 of the measured value, and 0.65 to 1.1 for eight in ten. About a quarter of those were measured as diffusivities, which we multiplied by our own heat capacities. For 19 oxide and nitride films the median was 0.8 too, but that range was 0.5 to 1.6, and it predicted the changes between one laboratory's films no better than assuming none. In–Zn and In–Ga–Zn oxides read 0.45 to 0.75, and no oxide of Hf or Zr could be checked. Other temperatures are nearly unchecked, and the cold values can be much lower still, as Si₃N₄'s was at 100 K.", "at_300_k_w_per_m_k": 0.708, "along_x_y_and_z_at_300_k_w_per_m_k": [0.732, 0.685, 0.706], "by_temperature_w_per_m_k": {"100 K": 0.317, "150 K": 0.46, "200 K": 0.566, "250 K": 0.646, "300 K": 0.708, "400 K": 0.795, "500 K": 0.85, "600 K": 0.886}}, "dielectric_response": {"method": "Perturbation theory in r²SCAN+rVV10 by our DFT code, on a shifted 2×2×2 mesh, with the ions' part from the harmonic modes at Γ. One soft mode can dominate that part in a cell.", "known_error": "These weren't themselves checked against measurements. In 356 oxide cells both constants were a median 2% above those of a method in VASP, whose static constant erred by about 25% against measured oxides. That one was 1.6 to 1.8 times too high for five of nine films with much La or Zr, and only 0.4 to 0.6 of the four highest measured constants, those of Nb₂O₅, SrTa₂O₆, LaLuO₃ and a bismuth borate.", "electronic_dielectric_constant": 2.4, "static_dielectric_constant": 4.17, "mean_born_charges_e": {"B": 1.9, "N": -1.92, "O": -1.65, "Si": 3.07}}, "notes_on_the_results": {"caution": ["In this cell, as last relaxed in r²SCAN+rVV10 by our DFT code, boron has only two neighbours within 2 Å at 3 of 5 sites. The learned potential's fast quench often leaves such atoms, which a real glass needn't have. In r²SCAN+rVV10, cells with them typically have a harmonic mode at 1,800 to 2,100 cm⁻¹, which cells without them lack."]}, "run_times": ["r²SCAN+rVV10 relaxation, perturbation theory with a field and Allen–Feldman sums in our DFT code (99 atoms): 796 s on 16 vCPUs (AMD EPYC)."]}